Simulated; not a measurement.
{"formula": "ZnInAsTe", "space_group": "R3m", "property": "Raman spectrum", "method": {"name": "harmonic modes at Γ, from force constants by displacements in r²SCAN+rVV10, and Born charges and Raman tensors by perturbation theory in r²SCAN, with Placzek's formula for a powder's areas at 532 nm and 300 K, off resonance", "program": "The DFT code, with our own scripts for the modes, their symmetries and their areas", "known_error": "In our tests on 40 insulators, half of 110 measured Raman lines were met within 1.4%, and nine in ten within 7%."}, "notes": ["Strongest means of largest area. Widths aren't calculated, and a narrow line may stand taller.", "Only a few kinds of bond are examined in naming a mode's motion, so it may also stretch others.", "The values leave out spin–orbit coupling.", "The remaining notes are on the crystal's structure and ground state.", "Without spin–orbit coupling, a narrow gap in r²SCAN+rVV10 of a compound of Sb, Te, Hg or Tl can be too wide as well as too narrow.", "With spin–orbit coupling a gap in r²SCAN+rVV10 is usually too narrow, so it needn't be nearer the real one than the gap without."], "caution": "Some of these results are doubtful; see the notes after them.", "values": {"lines_allowed_by_symmetry": 6, "strongest_line_cm-1": null, "strongest_line_percent_of_area": null, "strongest_line_efficiency_1e-9_per_cm_per_sr": null, "total_efficiency_1e-9_per_cm_per_sr": null, "lines": [{"frequency_cm-1": 42, "symmetry": "E", "area_percent_of_strongest": null, "kinetic_energy_and_motion": "In 33%, Te 31%, Zn 18%"}, {"frequency_cm-1": 149, "symmetry": "A1", "area_percent_of_strongest": null, "kinetic_energy_and_motion": "Te 38%, Zn 34%, As 24%"}, {"frequency_cm-1": 159, "symmetry": "A1", "area_percent_of_strongest": null, "kinetic_energy_and_motion": "In 66%, Te 29%"}, {"frequency_cm-1": 170, "symmetry": "E", "area_percent_of_strongest": null, "kinetic_energy_and_motion": "Zn 64%, Te 36%"}, {"frequency_cm-1": 223, "symmetry": "E", "area_percent_of_strongest": null, "kinetic_energy_and_motion": "As 63%, In 37%"}, {"frequency_cm-1": 229, "symmetry": "A1", "area_percent_of_strongest": null, "kinetic_energy_and_motion": "As 55%, Zn 44%; stretches Zn–As"}], "optical_modes_by_where_symmetry_allows_them": {"Raman and infrared": "3A1 + 3E"}, "mean_electronic_permittivity": 10.18}, "structure": {"cell": {"a": 4.303, "c": 21.095}, "sites": [["Zn", "3a", 0, 0, 0], ["In", "3a", 0, 0, 0.4875], ["As", "3a", 0, 0, 0.1149], ["Te", "3a", 0, 0, 0.6227]], "relaxed_in": "r²SCAN+rVV10", "starting_structure": "a calculated one, made by putting other elements into a structure from the Materials Project or the Crystallography Open Database and relaxing it with the learned potential PET-OMat"}, "ground_state": {"method": "r²SCAN+rVV10", "program": "dft", "energy_above_hull_meV_per_atom": 10, "magnetic_order": "none"}, "notes_on_the_results": {"notes": ["In r²SCAN+rVV10 the least direct gap is only 0.66 eV, under our limit of 0.7 eV, below which a response of third order depends strongly on the gap, and may not be converged. So the lines' areas are unsettled, and nothing that rests on them counts as a value.", "Its lines under 50 cm⁻¹ aren't counted among the strongest, in the shares or in the efficiencies. They lie close to the laser's own line, and their areas go nearly as the inverse square of an unsure frequency. As calculated, and in percent of the strongest line above 50 cm⁻¹, the area is 47 at 42 cm⁻¹.", "By the unsettled areas, the line of largest area above 50 cm⁻¹, at 223 cm⁻¹ and of symmetry E, has an efficiency of 4061 × 10⁻⁹ per cm and steradian, and 68% of the area of all the transverse lines above 50 cm⁻¹. Together, they have 5945 × 10⁻⁹ per cm and steradian.", "With a least direct gap of only 0.66 eV in r²SCAN+rVV10, the Raman strengths are rough, and in our test a gap of 1.2 eV gave ZnO the wrong strongest line. They grow fast as a gap narrows, so any error in the gap shows in them, and a laser of 2.33 eV that is near the real gap, or above it, gives other strengths, by resonance.", "Polar modes are given at their transverse frequencies, with only the Raman area that is scattered within about 15 cm⁻¹ of those. Their longitudinal and oblique waves scatter at other frequencies, up to 243 cm⁻¹, and are left out of the lines, the total and the shares.", "A separate calculation of its harmonic spectrum, by frozen waves, found no imaginary mode at its own wavevectors."]}, "run_times": {"this_property": ["r²SCAN+rVV10 finite-difference Γ-point phonons with their ground state (4 atoms, 392 k-points): 39 s on 16 vCPUs (Intel Xeon).", "r²SCAN DFPT permittivity and Born charges with their ground state (4 atoms, 392 k-points, further k-points of its own for the field's response): 95 s on 4 vCPUs (AMD EPYC 9R45).", "r²SCAN DFPT Raman tensors and χ⁽²⁾ with their ground state (4 atoms, 6×6×6 k-mesh, 10×10×10 k-mesh for the density and further k-points of its own for the field's response): 5.8 min on 16 vCPUs (AMD EPYC).", "Together these used 1.8 vCPU-hours."]}}